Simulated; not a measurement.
{"formula": "Na3Cd2OsO6", "space_group": "C2/m", "property": "relaxed structure and formation energy", "method": {"name": "r²SCAN", "program": "dft", "known_error": "On oxides and halides in our tests, it missed measured formation enthalpies by 0.07 eV per atom and volumes by 1% on average. Its competing phases and elements may have used any of our builds. Put on one zero, their energies agreed within 0.13 meV per atom in nine of ten, but about one magnetic run in fifty ended in another state."}, "notes": ["A learned potential took the relaxation's first steps, and DFT finished it. No distortion of lower symmetry was looked for, except any that an order of spins or orbitals brings, so the crystal may be unstable against one.", "The values with spin–orbit coupling rest on a further run, with no atom moved and the spins started along c. All the others leave it out.", "The hull is built from a list of measured and predicted phases of these elements, in the same method. Most of those were relaxed by a learned potential and then loosely by DFT, which in a few left the potential's cell as it was.", "In our tests the cohesive energies of 22 transition metals missed by 0.4 eV per atom on average, and a compound carries its elements' errors in proportion.", "A label such as Na1 counts that element's sites, in the structure's order.", "The formation energy is relative to bcc Na, hcp Cd, hcp Os and O₂ molecules.", "Our list of phases has no other structure of this formula, so none was compared.", "Its gap is called direct or indirect in the zone of the magnetic cell, which is twice as large as the crystal's primitive cell and folds its bands.", "With spin–orbit coupling a gap in r²SCAN is usually too narrow, so it needn't be nearer the real one than the gap without.", "The magnetic orders were compared without spin–orbit coupling, which is strong on Os, and can change which is lowest.", "r²SCAN can choose the wrong magnetic order, or give one to a crystal that really has none."], "caution": "Some of these results are doubtful; see the notes after them.", "structure": {"cell": {"a": 5.689, "b": 9.801, "c": 5.674, "beta": 110.15}, "sites": [["Na", "2a", 0, 0, 0], ["Na", "4g", 0, 0.3332, 0], ["Cd", "4h", 0, 0.1669, 0.5], ["Os", "2d", 0, 0.5, 0.5], ["O", "4i", 0.2816, 0, 0.7071], ["O", "8j", 0.2161, 0.3551, 0.7157]], "relaxed_in": "r²SCAN", "before_relaxation": {"source": "a calculated one, made by putting other elements into a structure from the Materials Project or the Crystallography Open Database and relaxing it with the learned potential PET-OMat", "space_group": "C2/m", "cell": {"a": 5.792, "b": 9.983, "c": 5.756, "beta": 110.28}, "sites": [["Na", "2a", 0, 0, 0], ["Na", "4g", 0, 0.335, 0], ["Cd", "4h", 0, 0.1672, 0.5], ["Os", "2d", 0, 0.5, 0.5], ["O", "4i", 0.2821, 0, 0.7057], ["O", "8j", 0.2141, 0.3561, 0.7156]]}}, "values": {"formation_energy_eV_per_atom": -1.486, "energy_above_hull_meV_per_atom": 0, "cohesive_energy_eV_per_atom": 4.03, "band_gap_eV": 1.31, "gap_is_direct": false, "least_direct_gap_eV": 1.37, "density_g_per_cm3": 6.49, "volume_Å3_per_atom": 12.38, "magnetic_order": "antiferromagnetic", "kind_of_order_is_decided_in_this_method": true, "net_moment_μB_per_formula_unit": 0.0, "formation_energy_with_spin_orbit_eV_per_atom": -1.486, "band_gap_with_spin_orbit_eV": 1.2, "dimensions_of_bonding": 3, "is_polar": false, "nearest_neighbours_Å": {"Os–O": 1.98, "Cd–O": 2.31, "Na–O": 2.33}, "neighbours": {"Na1": "6 O (4 at 2.33 and 2 at 2.68 Å) [NaO₆ octahedron, uneven bonds, angles 75 to 105°]", "Na2": "6 O (2 at 2.35, 2 at 2.36 and 2 at 2.61 Å) [NaO₆ octahedron, uneven bonds, angles 74 to 98°]", "Cd": "6 O (2 at 2.31, 2 at 2.32 and 2 at 2.35 Å) [CdO₆ octahedron, angles 74 to 99°]", "Os": "6 O (2 at 1.98 and 4 at 2.00 Å) [OsO₆ octahedron]", "O1": "1 Os at 1.98 Å, 2 Cd at 2.31 Å and 3 Na (2 at 2.36 and 1 at 2.68 Å)", "O2": "1 Os at 2.00 Å, 2 Cd at 2.32 and 2.35 Å and 3 Na (1 at 2.33, 1 at 2.35 and 1 at 2.61 Å)"}, "shortest_distances_of_other_pairs_Å": {"Na–Cd": 3.25, "Na–Os": 3.25, "Cd–Os": 3.26, "Na–Na": 3.27, "Cd–Cd": 3.27}, "lowest_mixture_of_other_formulas": [{"formula": "Na3OsO4", "space_group": "P2/c", "share_of_atoms": 0.667, "formation_energy_eV_per_atom": -1.6, "structure_is_by_analogy": true}, {"formula": "CdO", "space_group": "Fm-3m", "share_of_atoms": 0.333, "formation_energy_eV_per_atom": -1.257, "structure_is_from": "the Materials Project"}], "energy_above_that_mixture_meV_per_atom": 0}, "notes_on_the_results": {"notes": ["Through its 6 O, each Na shares edges with 6 Na, 4 Cd and 2 Os, and corners with 4 Cd and 2 Os. Through its 6 O, Cd shares edges with 6 Na, 3 Cd and 3 Os, and corners with 6 Na. Through its 6 O, Os shares edges with 6 Na and 6 Cd, and corners with 6 Na.", "A non-collinear magnetic order, of which none was calculated, is likely to be lower.", "Without a U, the gap in r²SCAN of a compound with moments on an open d shell can be several times too narrow."]}, "run_times": {"relaxation_and_ground_state": ["r²SCAN single point, 14 runs: from 5 s (12 atoms, 5×5×5 k-mesh, light settings) to 43 s (24 atoms, 90 k-points, spin-polarised, light settings) on 4 vCPUs, summing to 5.2 min.", "r²SCAN single point (24 atoms, 144 k-points, spin-polarised): 24 s on 16 vCPUs (AMD EPYC).", "r²SCAN relaxation, 2 runs (spin-polarised): 35 s (24 atoms, 32 k-points, 4 steps) and 63 s (12 atoms, 5×5×5 k-mesh, 6 steps) on 4 vCPUs.", "r²SCAN single point with band energies (24 atoms, 144 k-points, bands at 154 k-points, spin-polarised): 62 s on 16 vCPUs (AMD EPYC).", "r²SCAN single point with band energies (24 atoms, 144 k-points, bands at 75 k-points, spin-polarised): 4 s on one H100 GPU.", "r²SCAN single point with band energies (24 atoms, 24 k-points, bands at 12 k-points, spin-polarised): 19 s on 4 vCPUs (AMD EPYC).", "r²SCAN+SOC single point with band energies (24 atoms, 24 k-points, bands at 12 k-points): 2.0 min on 4 vCPUs (Intel Xeon 6975P-C).", "r²SCAN+SOC single point with band energies (24 atoms, 24 k-points, with a search for the band edges over many further k-points): 42 s on 16 vCPUs (Intel Xeon).", "Together these used 71 vCPU-minutes and 4 s of an H100."]}}